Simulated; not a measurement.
{"material": "amorphous SiO₂/largely crystalline HfO₂ with an oxide layer of 75% Eu and 25% U", "family": "dipole layers between amorphous silica and largely crystalline hafnia", "design": {"dopant": "Eu", "codopant": "U", "share": 25}, "added_cations_1e14_per_cm2": {"Eu": 5.44, "U": 1.81}, "method": "Learned potentials made this structure. NEP89 quenched the two films, and PET-MAD relaxed them, and then, with every mass set to 25 u, melted the middle of the stack at 5000 K, held it at 3200 K for 4.5 ps, cooled it to 1400 K in 9 ps and then to 100 K, and relaxed it. r²SCAN in VASP at 420 eV (PAW, Γ point, dipole correction) then relaxed it for up to 12 steps, towards 0.12 eV/Å. Atoms tagged 0 stayed where the potentials put them, and those tagged 2 moved as one body. A threshold shift is the vacuum step of a blank, which is the same stack with a layer of HfO₂, less this stack's. The learned potential is poor for open 4f shells, so it melted Y in place of Eu, and only the DFT relaxation tells the two apart. There Eu is trivalent, with its 4f electrons held in the core, so their levels are left out of the gap. Our DFT code has no PAW file of Eu, Gd or Yb with 4f in the core, so VASP calculated these cells. The undoped ones are our DFT code's.", "check_against_measurements": "This method missed its check: for six elements, differences between mean shifts were 0.32 V off, where 0.25 was allowed and predicting no change gives 0.44. That supports a large change's direction, and not its size. The other quantities are unchecked. No measured shift was compared for Eu. No measured shift was compared for U.", "limits": "There is no silicon channel, gate metal or fixed charge, and the layer was put at the interface by hand. The potentials have no explicit long-range electrostatics. PET-MAD's energies favour large dipoles more than r²SCAN's do, so it probably exaggerates differences between layers. The slab's free faces can set its gap. The melt's height is fixed by an assumed volume for each oxide, which the added thickness mostly repeats.", "note": "This is one small glass. Its step scatters from glass to glass by 0.6 to 1.2 V, depending on the layer, so only the mean of many is a prediction. A state's shares are of its weight inside VASP's PAW spheres, and another division would give other shares.", "zero_of_the_shifts": "The blank only adds HfO₂ to HfO₂, which should shift nothing, yet its vacuum step lies 0.26 ± 0.05 V from that of the stack with no layer, for an unknown cause. So the zero of these shifts is unsure by about that much, and those from the blank were mostly more negative than the measured ones.", "threshold_shift_of_all_cells_V": {"mean": -0.337, "standard_error": 0.071, "cells": 123, "mean_from_the_stack_with_no_layer": -0.099}, "r2SCAN": {"vacuum_step_hafnia_less_silica_eV": -2.203, "slab_gap_eV": 1.316, "highest_filled_state_shares": {"O": 0.89, "Si": 0.01, "Hf": 0.0, "Eu": 0.1, "U": 0.0}, "lowest_empty_state_shares": {"O": 0.07, "Si": 0.0, "Hf": 0.01, "Eu": 0.0, "U": 0.92}, "threshold_shift_V": 1.032, "largest_force_left_eV_per_angstrom": 0.114, "dopants": {"Eu": {"effective_coordination_number": 5.74, "oxygen_bond_angstrom": 2.322, "share_of_its_oxygens_on_Si": 0.39, "share_of_its_oxygens_on_Hf": 0.61}, "U": {"effective_coordination_number": 5.9, "oxygen_bond_angstrom": 2.117, "share_of_its_oxygens_on_Si": 0.33, "share_of_its_oxygens_on_Hf": 0.75}}, "Si_O_Si_bridges": 40, "oxygens_on_one_Si": 16, "O_O_bonds": 0}, "structure_from_the_learned_potentials": {"cell_angstrom": [10.5, 10.5, 29.0], "elements": "O O O O O Si Si O O O O O O O Si O O Si O O O Si Si Si Si O O Si O O O Si O Si O O O O O O O Si O O O Si O Si O O Si Si O O Si O Si O O Si Si O O O Si O Si O O Si O Si Hf Hf Hf Hf Hf O O O O Hf O O Hf O Hf Hf Hf O O O O Hf O Hf O O O O O O O O O O O O O O O Hf Hf O Hf O Hf O O O Hf O Hf O O O O Hf O Hf O Hf Hf Hf O O O O O O O O O Hf O Eu Eu O Eu O Eu O O O O U O O Eu O O Eu U O O O O", "tags": "11101111001111100001111010001011000001101101100001000001001011000110000121212121212221212211122211122221221121121221221211112211111121221221221111111111111111111111111", "positions_angstrom": [[1.162, 9.999, 12.151], [2.28, 8.132, 10.516], [2.267, 4.634, 9.806], [6.349, 4.383, 5.531], [6.781, 9.03, 8.922], [1.933, 8.54, 12.056], [1.901, 4.077, 11.274], [3.221, 8.774, 13.002], [3.03, 7.819, 5.884], [0.044, 4.913, 8.262], [10.407, 0.162, 9.908], [7.124, 3.159, 12.296], [7.354, 10.364, 11.031], [5.845, 5.327, 11.318], [3.824, 10.233, 13.458], [4.617, 9.996, 6.052], [5.6, 1.878, 5.538], [1.66, 4.864, 8.318], [2.139, 3.711, 7.286], [1.004, 7.446, 12.878], [7.242, 7.714, 11.212], [6.272, 6.207, 17.619], [2.487, 9.109, 9.199], [7.954, 4.515, 5.796], [7.044, 6.186, 10.614], [3.749, 8.804, 8.232], [10.024, 2.492, 7.217], [2.183, 3.877, 5.665], [6.219, 3.037, 9.918], [4.959, 3.397, 7.611], [3.794, 0.706, 12.093], [5.818, 3.697, 11.38], [3.728, 3.622, 5.235], [8.817, 10.15, 5.932], [9.662, 0.844, 5.2], [1.021, 2.878, 5.07], [1.15, 9.013, 8.23], [4.498, 3.227, 12.081], [6.558, 6.42, 9.069], [2.187, 6.271, 7.723], [2.483, 4.775, 12.646], [3.121, 1.312, 10.747], [5.723, 0.973, 8.01], [9.192, 8.592, 9.644], [2.585, 0.072, 9.856], [6.803, 7.678, 8.082], [1.872, 5.429, 5.256], [10.202, 9.527, 8.714], [5.679, 7.827, 6.914], [9.722, 3.463, 16.069], [5.149, 3.364, 5.983], [10.038, 2.383, 5.589], [9.385, 9.998, 7.433], [8.171, 4.303, 7.411], [5.798, 0.552, 6.428], [3.937, 2.082, 9.617], [9.48, 3.697, 8.159], [8.848, 3.365, 5.049], [9.848, 1.68, 11.987], [4.233, 8.568, 6.718], [7.695, 9.011, 10.275], [9.227, 3.026, 9.568], [7.244, 10.468, 6.048], [8.555, 5.945, 5.279], [9.135, 7.288, 5.998], [2.048, 2.435, 11.335], [5.279, 2.342, 8.79], [8.223, 7.359, 7.357], [0.26, 7.228, 6.176], [1.817, 6.752, 6.212], [8.934, 8.699, 5.197], [10.245, 0.195, 11.539], [1.09, 1.375, 23.514], [1.179, 3.812, 16.722], [3.685, 3.125, 22.43], [1.539, 4.617, 19.956], [8.933, 6.625, 22.406], [0.698, 8.3, 17.454], [2.568, 4.874, 22.134], [6.305, 9.655, 19.451], [7.814, 4.876, 22.122], [7.783, 6.919, 15.416], [5.056, 3.129, 23.903], [7.498, 10.12, 23.94], [6.35, 1.374, 23.526], [9.755, 6.656, 14.758], [3.686, 6.627, 22.427], [7.051, 0.882, 19.736], [8.931, 10.125, 22.405], [2.242, 3.123, 23.951], [3.527, 8.147, 18.066], [7.223, 2.882, 16.492], [8.106, 1.499, 14.522], [6.35, 4.875, 23.523], [10.3, 3.125, 23.881], [1.094, 4.873, 23.516], [0.428, 1.831, 17.584], [6.811, 4.269, 19.708], [2.548, 4.817, 18.285], [5.095, 1.381, 21.944], [5.096, 8.375, 21.943], [7.499, 6.625, 23.937], [2.241, 6.626, 23.943], [3.264, 1.183, 17.769], [7.814, 8.374, 22.119], [10.342, 1.378, 21.925], [6.014, 6.819, 19.1], [8.98, 6.582, 20.23], [10.343, 8.379, 21.926], [8.977, 10.314, 20.326], [1.127, 3.633, 14.466], [6.352, 8.373, 23.521], [5.014, 4.934, 19.781], [7.498, 3.126, 23.939], [1.094, 8.376, 23.514], [3.876, 6.56, 20.37], [3.683, 10.128, 22.426], [5.054, 10.128, 23.898], [3.709, 10.093, 20.326], [2.24, 10.126, 23.947], [9.06, 3.506, 11.456], [5.419, 1.833, 19.065], [3.357, 1.448, 19.649], [0.355, 4.488, 11.613], [10.301, 6.626, 23.881], [5.054, 6.627, 23.903], [9.031, 3.026, 20.291], [2.041, 6.871, 17.752], [6.928, 5.432, 14.496], [9.148, 1.63, 16.432], [0.027, 4.477, 18.583], [8.636, 4.895, 19.289], [8.932, 3.126, 22.406], [10.272, 1.428, 19.612], [2.567, 1.378, 22.131], [10.343, 4.874, 21.928], [8.029, 8.678, 14.612], [2.57, 8.379, 22.133], [5.093, 4.88, 21.943], [8.423, 1.187, 18.295], [10.298, 10.131, 23.88], [7.814, 1.375, 22.128], [1.0, 10.344, 19.275], [4.734, 8.401, 19.669], [2.962, 3.182, 16.06], [3.275, 2.736, 13.834], [1.572, 10.427, 17.082], [5.335, 10.073, 13.895], [10.185, 8.901, 14.241], [7.889, 5.813, 17.453], [4.925, 2.738, 16.922], [3.7, 3.446, 20.312], [6.108, 7.285, 16.452], [5.245, 4.918, 17.634], [1.428, 5.748, 16.033], [7.383, 3.439, 14.513], [1.252, 6.693, 19.605], [1.463, 2.55, 19.956], [10.333, 8.423, 19.647], [2.918, 0.545, 14.54], [8.355, 5.307, 10.832], [7.283, 10.333, 13.17], [0.611, 5.365, 13.793], [5.375, 2.897, 14.736], [9.167, 4.23, 13.536], [10.28, 0.044, 15.728], [9.323, 9.68, 12.456]]}, "structure_after_r2SCAN": {"cell_angstrom": [10.5, 10.5, 29.0], "elements": "O O O O O Si Si O O O O O O O Si O O Si O O O Si Si Si Si O O Si O O O Si O Si O O O O O O O Si O O O Si O Si O O Si Si O O Si O Si O O Si Si O O O Si O Si O O Si O Si Hf Hf Hf Hf Hf O O O O Hf O O Hf O Hf Hf Hf O O O O Hf O Hf O O O O O O O O O O O O O O O Hf Hf O Hf O Hf O O O Hf O Hf O O O O Hf O Hf O Hf Hf Hf O O O O O O O O O Hf O Eu Eu O Eu O Eu O O O O U O O Eu O O Eu U O O O O", "tags": "11101111001111100001111010001011000001101101100001000001001011000110000121212121212221212211122211122221221121121221221211112211111121221221221111111111111111111111111", "positions_angstrom": [[1.225, 9.928, 12.141], [2.295, 8.064, 10.456], [2.321, 4.618, 9.779], [6.349, 4.383, 5.531], [6.794, 9.024, 8.935], [2.012, 8.47, 11.993], [1.99, 4.067, 11.245], [3.338, 8.689, 12.892], [3.03, 7.819, 5.884], [0.044, 4.913, 8.262], [10.458, 0.17, 9.889], [7.235, 3.137, 12.269], [7.379, 10.39, 10.995], [5.931, 5.316, 11.332], [3.892, 10.125, 13.443], [4.617, 9.996, 6.052], [5.6, 1.878, 5.538], [1.66, 4.864, 8.318], [2.139, 3.711, 7.286], [1.125, 7.362, 12.833], [7.299, 7.709, 11.214], [6.597, 6.313, 17.547], [2.49, 9.091, 9.18], [7.954, 4.515, 5.796], [7.106, 6.189, 10.604], [3.749, 8.804, 8.232], [10.024, 2.492, 7.217], [2.183, 3.877, 5.665], [6.291, 3.041, 9.872], [4.959, 3.397, 7.611], [3.8, 0.702, 12.158], [5.928, 3.691, 11.336], [3.728, 3.622, 5.235], [8.817, 10.15, 5.932], [9.662, 0.844, 5.2], [1.021, 2.878, 5.07], [1.15, 9.013, 8.23], [4.604, 3.183, 11.998], [6.58, 6.419, 9.079], [2.187, 6.271, 7.723], [2.588, 4.764, 12.61], [3.18, 1.28, 10.753], [5.723, 0.973, 8.01], [9.218, 8.598, 9.658], [2.633, 0.024, 9.906], [6.803, 7.678, 8.082], [1.872, 5.429, 5.256], [10.202, 9.527, 8.714], [5.679, 7.827, 6.914], [9.878, 3.638, 16.022], [5.149, 3.364, 5.983], [10.038, 2.383, 5.589], [9.385, 9.998, 7.433], [8.171, 4.303, 7.411], [5.798, 0.552, 6.428], [3.992, 2.047, 9.63], [9.48, 3.697, 8.159], [8.848, 3.365, 5.049], [9.948, 1.68, 11.98], [4.233, 8.568, 6.718], [7.721, 9.013, 10.275], [9.252, 2.997, 9.564], [7.244, 10.468, 6.048], [8.555, 5.945, 5.279], [9.135, 7.288, 5.998], [2.122, 2.422, 11.337], [5.309, 2.345, 8.776], [8.223, 7.359, 7.357], [0.26, 7.228, 6.176], [1.817, 6.752, 6.212], [8.934, 8.699, 5.197], [10.321, 0.189, 11.51], [1.512, 1.412, 23.318], [1.377, 3.843, 16.637], [4.106, 3.162, 22.233], [1.946, 4.693, 19.779], [9.355, 6.662, 22.209], [1.149, 8.361, 17.152], [2.99, 4.911, 21.937], [6.669, 9.698, 19.314], [8.235, 4.913, 21.925], [7.924, 7.004, 15.269], [5.477, 3.166, 23.706], [7.919, 10.156, 23.743], [6.771, 1.41, 23.329], [9.89, 6.704, 14.735], [4.107, 6.664, 22.23], [7.344, 0.945, 19.628], [9.353, 10.162, 22.208], [2.664, 3.16, 23.754], [3.942, 8.112, 17.915], [7.424, 2.974, 16.44], [8.328, 1.657, 14.479], [6.772, 4.912, 23.326], [10.721, 3.162, 23.684], [1.516, 4.909, 23.319], [0.689, 1.952, 17.425], [7.191, 4.247, 19.48], [2.844, 4.841, 18.03], [5.516, 1.418, 21.747], [5.517, 8.412, 21.746], [7.92, 6.662, 23.74], [2.662, 6.662, 23.746], [3.59, 1.235, 17.648], [8.236, 8.411, 21.922], [10.764, 1.415, 21.728], [6.44, 6.86, 19.066], [9.374, 6.596, 20.045], [10.764, 8.416, 21.73], [9.367, 10.373, 20.147], [1.215, 3.578, 14.386], [6.773, 8.409, 23.324], [5.425, 4.976, 19.672], [7.92, 3.163, 23.742], [1.516, 8.413, 23.317], [4.231, 6.576, 20.193], [4.105, 10.165, 22.229], [5.476, 10.165, 23.701], [4.082, 10.109, 20.156], [2.661, 10.162, 23.75], [9.162, 3.514, 11.412], [5.713, 1.805, 18.948], [3.62, 1.451, 19.519], [0.447, 4.476, 11.59], [10.722, 6.663, 23.684], [5.476, 6.664, 23.706], [9.436, 3.099, 20.122], [2.44, 6.906, 17.517], [6.993, 5.493, 14.428], [9.358, 1.764, 16.361], [0.384, 4.566, 18.439], [8.996, 4.938, 19.091], [9.353, 3.163, 22.21], [10.62, 1.486, 19.454], [2.988, 1.414, 21.934], [10.764, 4.91, 21.732], [8.177, 8.78, 14.567], [2.991, 8.416, 21.936], [5.514, 4.917, 21.746], [8.712, 1.287, 18.197], [10.72, 10.168, 23.683], [8.235, 1.411, 21.931], [1.418, 10.473, 19.106], [5.114, 8.444, 19.508], [3.095, 3.11, 15.946], [3.372, 2.675, 13.738], [1.93, 10.555, 16.748], [5.4, 10.04, 13.894], [10.377, 8.967, 14.212], [8.189, 5.9, 17.283], [5.116, 2.848, 16.889], [4.077, 3.488, 20.094], [6.382, 7.441, 16.436], [5.526, 5.065, 17.536], [1.666, 5.757, 15.774], [7.518, 3.535, 14.469], [1.662, 6.752, 19.342], [1.805, 2.646, 19.787], [10.718, 8.498, 19.407], [2.924, 0.306, 14.574], [8.418, 5.292, 10.812], [7.38, 10.484, 13.149], [0.708, 5.351, 13.779], [5.555, 2.933, 14.633], [9.307, 4.343, 13.476], [10.401, 0.173, 15.651], [9.381, 9.669, 12.388]]}, "run_times": ["melt and quench of 2 cells with the learned potential PET-MAD, 64 runs (167 atoms): 3,577 to 6,317 s each on 4 vCPUs (AMD EPYC, Intel Xeon).", "r²SCAN relaxation in VASP, 128 runs (167 atoms): 1,064 to 16,756 s each on 16 vCPUs (AMD EPYC, Intel Xeon).", "HSE06 single point in VASP, 4 runs (167 atoms): 1,799 to 2,546 s each on 16 vCPUs (AMD EPYC)."]}